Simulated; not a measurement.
{"formula": "GaAs", "crystal": "GaAs", "space_group": "F-43m", "property": "how much a point defect lowers the lattice thermal conductivity", "of": {"defect": "Fe on Ga's site", "site": "4a (0, 0, 0)", "charge": -1, "unpaired_electrons": 4, "masses_amu": {"Fe": 55.8, "Ga": 69.7}, "1e20_per_cm3_as_percent_of_the_atoms": 0.23}, "method": {"programs": "VASP 6.6.1, with our own scripts for the relaxations and force constants", "steps": ["The defect's spin and starting structure were taken from a separate search of ours in VASP, among several structures. By that search's energies in r²SCAN, set against HSE06's band edges, this is its stable charge for Fermi levels from 0.66 to 1.36 eV above the valence-band top, in a gap of 1.36 eV.", "The aim was to relax it in r²SCAN in supercells of 64 and 216 sites, and in HSE06 and PBEsol in 64, in a uniform background charge, and to take its force constants from moving the nearby atoms by ±0.02 Å, for its scattering of phonons. The runs have a cutoff of 420 eV and one k-point, away from Γ, but for r²SCAN's relaxation in the small supercell, which has 4 symmetric ones."], "sites_in_the_supercells": {"small": 64, "large": 216}}, "no_result": "No steady minimum was found in r²SCAN, in the small supercell. The last of the 3 structures whose force constants were calculated had another state of the electrons when it was calculated again from fresh orbitals.", "structure": {"host": {"cell_in_Å": {"r²SCAN": {"a": 5.672}, "HSE06": {"a": 5.667}, "PBEsol": {"a": 5.683}}, "sites_in_r²SCAN": [["Ga", "4a", 0.0, 0.0, 0.0], ["As", "4c", 0.25, 0.25, 0.25]], "starting_structure": "a measured one from the Crystallography Open Database"}}, "notes": ["VASP prints its BRMIX warning once in a charged cell's first, rough run, since that starts from neutral atoms' density. That one is harmless."], "run_times": ["r²SCAN relaxation in VASP, 2 runs (64 atoms): 207 to 548 s each on 32 vCPUs (AMD EPYC, Intel Xeon).", "r²SCAN relaxation in VASP (64 atoms): 189 s on 16 vCPUs (AMD EPYC).", "r²SCAN force constants in VASP (64 atoms): 3,261 s on 16 vCPUs (AMD EPYC)."]}